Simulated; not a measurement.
{"formula": "Y4Hf3O12", "space_group": "P-1", "property": "Seebeck coefficient against doping and temperature", "of": {"carriers": "electrons"}, "method": {"name": "Boltzmann equation at a constant relaxation time, on r²SCAN's bands with spin–orbit coupling", "program": "The DFT code and BoltzTraP2 26.3.1", "known_error": "In our only tests with gaps over 1 eV in r²SCAN, on three oxides and TiCoSb, whose gaps reach 2.2 eV, it fell short of all 14 measured coefficients, typically by a third. Our checks add no k-points between the lines that a note describes, so a value can occasionally be off by several times what they show, above all where many bands cross near an edge, as in a supercell."}, "notes": ["Each mass is that of one parabolic band with as many electrons and the same conductivity or Seebeck coefficient.", "The values without an axis are for grains of all orientations side by side. In so low a symmetry the axes are the conductivity's principal ones, which are found anew at each doping and temperature.", "While one sign of carrier conducts, the coefficient depends on how the relaxation time changes with energy, and not on its length. The second set of values has scattering in proportion to the density of states, which in doped crystals missed measurements by more, nearly always falling short, and sometimes had the wrong sign.", "The highest power factor is sought among the dopings of 10¹⁷ to 10²¹ per cm³ that give the coefficient the carriers' own sign, and leave the Fermi level within 0.5 eV of the gap.", "Doping only moves the Fermi level in the static crystal's bands, which is crude at 10²¹ per cm³. Phonon drag and polarons are left out, and whether the crystal can be so doped or so heated isn't calculated.", "The remaining notes are on the crystal's structure and ground state.", "The gap in r²SCAN is typically 20 to 30% too narrow, by our tests."], "caution": "The crystal's structure or ground state is in some doubt; see the notes after the results.", "values": {"net_doping_per_cm3": [1e+18, 1e+19, 1e+20, 1e+21], "seebeck_coefficient_microvolt_per_K": {"300 K": [-615, -419, -237, -86], "600 K": [-713, -515, -319, -130], "900 K": [-753, -555, -357, -162]}, "seebeck_coefficient_with_scattering_by_density_of_states_microvolt_per_K": {"300 K": [-508, -311, -128, -54], "600 K": [-639, -442, -249, -98], "900 K": [-702, -504, -308, -129]}, "seebeck_coefficient_by_axis_microvolt_per_K": {"best conducting": {"300 K": [-610, -414, -231, -79], "600 K": [-704, -506, -310, -119], "900 K": [-741, -543, -345, -149]}, "second": {"300 K": [-617, -420, -236, -76], "600 K": [-709, -511, -314, -130], "900 K": [-756, -558, -361, -174]}, "third": {"300 K": [-626, -430, -256, -120], "600 K": [-743, -545, -349, -156], "900 K": [-773, -575, -376, -171]}}, "conductivity_over_relaxation_time_1e18_per_ohm_m_s": {"300 K": [0.011, 0.1, 0.94, 6.1], "600 K": [0.0063, 0.063, 0.61, 4.9], "900 K": [0.0049, 0.049, 0.48, 4.2]}, "conductivity_over_relaxation_time_by_axis_1e18_per_ohm_m_s": {"best conducting": {"300 K": [0.016, 0.16, 1.4, 8.7], "600 K": [0.009, 0.09, 0.87, 6.7], "900 K": [0.0066, 0.066, 0.65, 5.4]}, "second": {"300 K": [0.011, 0.11, 0.99, 6.2], "600 K": [0.0065, 0.065, 0.63, 4.9], "900 K": [0.005, 0.05, 0.49, 4.3]}, "third": {"300 K": [0.0048, 0.048, 0.43, 3.4], "600 K": [0.0035, 0.035, 0.35, 3.2], "900 K": [0.0031, 0.031, 0.31, 2.8]}}, "fermi_level_above_the_conduction_band_bottom_eV": {"300 K": [-0.12, -0.06, 0.01, 0.09], "600 K": [-0.31, -0.19, -0.07, 0.07], "900 K": [-0.52, -0.34, -0.16, 0.04]}, "conductivity_mass_in_electron_masses": {"300 K": [2.7, 2.7, 3.0, 4.6], "600 K": [4.4, 4.5, 4.6, 5.7], "900 K": [5.8, 5.8, 5.9, 6.8]}, "seebeck_mass_in_electron_masses": {"300 K": [2.6, 2.6, 2.8, 3.0], "600 K": [2.7, 2.7, 2.7, 2.5], "900 K": [2.5, 2.5, 2.5, 2.3]}, "highest_power_factor_over_relaxation_time_1e10_W_per_m_K2_s": {"300 K": 6.5, "600 K": 9.5, "900 K": 11}, "doping_at_that_power_factor_per_cm3": {"300 K": 3e+20, "600 K": 5e+20, "900 K": 7e+20}, "seebeck_coefficient_at_that_power_factor_microvolt_per_K": {"300 K": -156, "600 K": -183, "900 K": -188}, "gap_of_these_bands_eV": 5.04}, "structure": {"cell": {"a": 6.336, "b": 6.432, "c": 12.714, "alpha": 99.26, "beta": 99.21, "gamma": 99.31}, "sites": [["Y", "2i", 0.1139, 0.1332, 0.4016], ["Y", "2i", 0.1909, 0.3888, 0.6822], ["Y", "2i", 0.2045, 0.3902, 0.1815], ["Y", "2i", 0.358, 0.6951, 0.9483], ["Hf", "2i", 0.1073, 0.1426, 0.9055], ["Hf", "2i", 0.3525, 0.6708, 0.4476], ["Hf", "2i", 0.4911, 0.9929, 0.7467], ["O", "2i", 0.0647, 0.8337, 0.9622], ["O", "2i", 0.0698, 0.4129, 0.8426], ["O", "2i", 0.0916, 0.8182, 0.4615], ["O", "2i", 0.0952, 0.4338, 0.343], ["O", "2i", 0.1796, 0.0545, 0.7165], ["O", "2i", 0.1851, 0.0328, 0.2039], ["O", "2i", 0.3132, 0.402, 0.028], ["O", "2i", 0.3287, 0.423, 0.534], ["O", "2i", 0.4223, 0.076, 0.9046], ["O", "2i", 0.4263, 0.7005, 0.2944], ["O", "2i", 0.4273, 0.6835, 0.7783], ["O", "2i", 0.476, 0.1161, 0.4106]], "relaxed_in": "r²SCAN", "starting_structure": "a guess, made by putting other elements into another crystal's structure, and relaxing or resizing it with learned potentials"}, "ground_state": {"method": "r²SCAN", "program": "dft", "energy_above_hull_meV_per_atom": 10, "magnetic_order": "none"}, "notes_on_the_results": {"notes": ["The bands have a gap of 5.04 eV, against a gap of 5.05 eV without spin–orbit coupling.", "The sums count the calculated bands' states within 1.2 eV of the band edges, with BoltzTraP2's limit on the Fermi function's argument (fd._FD_XMAX) set to 60. For the second set, our script finds the mean squared velocity at each energy in bins of 0.005 meV, on up to eight randomly shifted k-meshes.", "BoltzTraP2 interpolated the bands from 690 k-points that symmetry leaves distinct, and misses further points near the edges by about 3 meV. The crystal's lattice planes lie up to 12.3 Å apart, so each k-point near a band edge was put on a line of 16 across the zone, at right angles to those planes. As a check, the sums were repeated with lines of half as many, and with a Fourier series that is smoother from one line to the next, each time with other random shifts. That changes the given tables of Seebeck coefficients and conductivities by 2% or less, with a coefficient's size taken as at least 86 μV/K and at most 500.", "The remaining notes are on the crystal's structure and ground state.", "The crystal lies 10 meV per atom above another structure of this formula, one from our own calculations in space group P-1 too but with its atoms arranged differently."]}, "run_times": {"this_property": ["r²SCAN+SOC single point with band energies, 2 runs (38 atoms, 24 k-points): 2.1 min (bands at 51 k-points) and 3.0 min (bands at 75 k-points) on 16 vCPUs (Intel Xeon).", "r²SCAN+SOC single point with band energies, 6 runs (38 atoms, 24 k-points, bands at 101 k-points): 2.0 to 6.7 min each on 16 vCPUs (Intel Xeon), summing to 24 min.", "BoltzTraP2, band interpolation and Boltzmann transport, 3 runs (38 atoms, 37 bands): from 31 s (346 irreducible k-points) to 46 s (690 irreducible k-points) on 4 vCPUs (AMD EPYC), summing to 1.9 min.", "Together these used 7.8 vCPU-hours."]}}